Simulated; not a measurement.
{"material": "HfNi₂Si₂ on Si(111)", "family": "metallic compounds on silicon and germanium", "design": {"semiconductor": "Si", "face": "(111)", "contact": "HfNi2Si2"}, "name": "HfNi₂Si₂ on Si(111)", "semiconductor": "Si", "semiconductor_face": "(111)", "contact": "HfNi2Si2", "contact_structure": "relaxed from COD 1539240", "contact_space_group": "I4/mmm", "spin": "none, so any magnetic order is left out", "terminating_element": null, "segregated_element": null, "method": "Periodic cells of alternating semiconductor and contact, each with two interfaces and its own orientation of the contact, which takes the strain. The learned potential PET-MAD chose each cell's endings and arrangement. Our DFT code then relaxed all but the semiconductor's middle in r²SCAN (PAW, 480 eV). A barrier joins r²SCAN's Fermi level to the bulk's HSE06 band edges through the electrostatic potential in that middle, with spin–orbit coupling in the valence edge. It and the interface energy are means of the cell's two interfaces. The interface energy is against the bulk semiconductor and the strained contact, whose strain energy is the learned potential's, at the chemical potentials given, and against the pure element for any added atoms. A relaxation has settled once its forces are under 0.12 eV/Å and the next step promises under 0.03 eV, or once they are under 0.35 eV/Å and two steps have gained under 0.03 eV.", "check_against_measurements": {"summary": "This method failed its comparison with measurements on such contacts. Against published barriers of 12 compound contacts on Si and Ge, half of them sputtered nitrides and most with one reading, it was 0.30 eV off (root mean square). The difference between two contacts was 0.36 eV off, which is worse than the 0.26 eV of predicting none, and had the right sign in only 7 of 18 pairs that differ by 0.2 eV or more. Three of the nitrides, including the worst miss, had an amorphous layer at the interface, which the calculation lacks, but it fails without them too. SiGe and interface energies are unchecked. So these values are this method's, and aren't known to be a real contact's.", "properties": {}}, "notes": ["every interface is clean and at 0 K; the search lets the outer 3 to 4 Å of each crystal mix, which for a reactive metal can take up most or all of the contact, as that may be only 11 Å thick", "the search is short and can miss the lowest arrangement, and the barriers have no image lowering or band bending", "the k-mesh is shifted to leave out the zone's centre, so states at a band's very edge aren't sampled; a negative barrier means that the Fermi level lies in the band, and its size is rough", "VASP supplied the band edges' small steps from the k-mesh to the true extrema, and the spin–orbit shift"], "electron_barrier_eV": 0.54, "hole_barrier_eV": 0.58, "hse06_band_gap_eV": 1.12, "interface_energy_J_per_m2": 1.34, "values_are": "means over the cells", "cells_without_a_result": 0, "barrier_standard_error_eV": 0.09, "barrier_standard_error_is": "from these cells' scatter", "chemical_potentials_against_the_elements_eV": {"Si": 0.0, "Hf": -1.94, "Ni": -0.97}, "cells": [{"contact_face": "(101)", "contact_strains_percent": [-1.4, -5.3], "area_angstrom2": 89.7, "formula": "Hf15Ni31Si154", "electron_barrier_eV": 0.61, "hole_barrier_eV": 0.5, "interface_energy_J_per_m2": 1.36, "k_mesh": [4, 4, 1], "largest_force_eV_per_angstrom": 0.06, "relaxation_settled": true, "thickest_mixed_layer_angstrom": 0.5, "contact_atoms": 86, "contact_atoms_over_3.6_angstrom_from_the_semiconductors": 59, "structure_from_the_learned_potential": {"lattice_angstrom": [[-1.923, 9.993, 0.0], [-7.693, -6.662, 0.0], [1.459, 3.518, 38.792]], "species": ["Ni", "Ni", "Ni", "Ni", "Ni", "Hf", "Hf", "Hf", "Hf", "Hf", "Ni", "Ni", "Ni", "Ni", "Ni", "Si", "Si", "Si", "Si", "Si", "Si", "Si", "Si", "Si", "Si", "Si", "Ni", "Si", "Si", "Si", "Si", "Si", "Si", "Si", "Si", "Si", "Si", "Si", "Si", "Si", "Si", "Si", "Si", "Si", "Si", "Si", "Si", "Si", "Si", "Si", "Si", "Si", "Si", "Si", "Si", "Si", "Si", "Si", "Si", "Si", "Si", "Si", "Si", "Si", "Si", "Si", "Si", "Si", "Si", "Si", "Si", "Si", "Si", "Si", "Si", "Si", "Si", "Si", "Si", "Si", "Si", "Si", "Si", "Si", "Si", "Si", "Si", "Si", "Si", "Si", "Si", "Si", "Si", "Si", "Si", "Si", "Si", "Si", "Si", "Si", "Si", "Si", "Si", "Si", "Si", "Si", "Si", "Si", "Si", "Si", "Si", "Si", "Si", "Si", "Si", "Si", "Si", "Si", "Si", "Si", "Si", "Si", "Si", "Si", "Si", "Si", "Si", "Si", "Si", "Si", "Si", "Si", "Si", "Si", "Si", "Si", "Si", "Si", "Si", "Si", "Si", "Si", "Si", "Si", "Si", "Si", "Si", "Si", "Si", "Si", "Ni", "Ni", "Ni", "Ni", "Ni", "Hf", "Hf", "Hf", "Hf", "Hf", "Ni", "Ni", "Ni", "Ni", "Ni", "Si", "Si", "Si", "Si", "Si", "Si", "Si", "Si", "Si", "Si", "Ni", "Ni", "Ni", "Ni", "Ni", "Hf", "Hf", "Hf", "Hf", "Hf", "Ni", "Ni", "Ni", "Ni", "Ni", "Si", "Si", "Si", "Si", "Si", "Si", "Si", "Si", "Si", "Si"], "cartesian_positions_angstrom": [[-6.093, 2.106, -16.699], [-4.969, 5.493, -16.679], [-7.307, -1.214, -16.644], [-0.74, 2.135, -16.63], [-1.887, -1.159, -16.472], [-3.355, 1.178, -15.945], [-2.255, 4.517, -15.896], [-8.732, 1.157, -15.863], [-7.501, 4.496, -15.85], [-4.423, -2.183, -15.839], [-4.903, 3.741, -15.026], [-3.878, 6.869, -14.943], [-5.975, 0.165, -14.971], [-0.514, 0.233, -14.839], [-7.128, -3.114, -14.832], [-1.352, 2.265, -14.457], [-7.835, -0.985, -14.445], [-6.386, 2.255, -14.472], [-5.574, 5.677, -14.059], [-2.194, -1.066, -14.029], [-2.219, 6.367, -13.637], [-3.496, 2.836, -13.626], [-4.221, 0.21, -13.608], [-8.509, 2.618, -13.577], [-5.759, -1.715, -13.532], [-6.917, -4.936, -13.485], [-1.47, 4.155, -13.199], [-5.757, 5.564, -11.584], [-1.942, -1.127, -11.533], [-1.919, 5.643, -11.396], [-3.876, 2.199, -11.393], [-7.785, 2.248, -11.361], [-7.584, -4.533, -11.28], [-5.787, -1.211, -11.26], [-1.89, 3.31, -10.748], [-5.808, 3.369, -10.701], [-3.838, -0.047, -10.64], [-3.899, 6.67, -10.648], [-7.678, 0.018, -10.593], [-2.01, 9.926, -10.497], [-5.692, -3.411, -10.498], [-1.888, 3.361, -8.32], [-5.768, 3.342, -8.311], [-3.859, 6.66, -8.28], [-3.836, 0.008, -8.257], [-7.68, 0.02, -8.237], [-1.956, 9.977, -8.174], [-5.734, -3.355, -8.174], [-3.836, 4.438, -7.494], [-5.754, 1.13, -7.472], [-1.935, 1.146, -7.462], [-7.673, -2.213, -7.467], [-1.936, 7.75, -7.45], [-3.824, -2.209, -7.447], [-7.687, 4.413, -7.447], [-7.693, -2.221, -5.104], [-1.923, 7.773, -5.104], [-5.77, 1.11, -5.104], [-7.693, 4.442, -5.104], [-1.923, 1.11, -5.104], [-3.846, 4.442, -5.104], [-3.846, -2.221, -5.104], [-5.77, -1.11, -4.318], [-7.693, 2.221, -4.318], [-3.846, 2.221, -4.318], [-5.77, 5.552, -4.318], [-7.693, -4.442, -4.318], [-1.923, 5.552, -4.318], [-1.923, -1.11, -4.318], [-5.77, -1.11, -1.963], [-7.693, 2.221, -1.963], [-3.846, 2.221, -1.963], [-5.77, 5.552, -1.963], [-7.693, -4.442, -1.963], [-1.923, 5.552, -1.963], [-1.923, -1.11, -1.963], [-3.846, 0.0, -1.178], [-5.77, 3.331, -1.178], [-1.923, 3.331, -1.178], [-3.846, 6.662, -1.178], [-5.77, -3.331, -1.178], [-7.693, 0.0, -1.178], [-1.923, 9.993, -1.178], [-3.846, 0.0, 1.178], [-5.77, 3.331, 1.178], [-1.923, 3.331, 1.178], [-3.846, 6.662, 1.178], [-5.77, -3.331, 1.178], [-7.693, 0.0, 1.178], [-1.923, 9.993, 1.178], [-1.923, 1.11, 1.963], [-3.846, 4.442, 1.963], [-7.693, -2.221, 1.963], [-1.923, 7.773, 1.963], [-3.846, -2.221, 1.963], [-5.77, 1.11, 1.963], [-7.693, 4.442, 1.963], [-1.923, 1.11, 4.318], [-3.846, 4.442, 4.318], [-7.693, -2.221, 4.318], [-1.923, 7.773, 4.318], [-3.846, -2.221, 4.318], [-5.77, 1.11, 4.318], [-7.693, 4.442, 4.318], [-7.693, -4.442, 5.104], [-1.923, 5.552, 5.104], [-5.77, -1.11, 5.104], [-7.693, 2.221, 5.104], [-1.923, -1.11, 5.104], [-3.846, 2.221, 5.104], [-5.77, 5.552, 5.104], [-1.941, -1.127, 7.447], [-7.698, -4.415, 7.451], [-5.762, -1.088, 7.453], [-7.718, 2.211, 7.463], [-5.758, 5.528, 7.459], [-1.937, 5.537, 7.479], [-3.848, 2.222, 7.486], [-0.037, 0.022, 8.182], [-5.741, -3.313, 8.183], [-7.705, -0.015, 8.256], [-3.832, -0.003, 8.266], [-5.801, 3.305, 8.281], [-3.857, 6.656, 8.275], [-1.923, 3.322, 8.312], [-0.084, 0.069, 10.512], [-5.702, -3.278, 10.511], [-7.698, -0.014, 10.622], [-3.808, -0.017, 10.628], [-5.836, 3.298, 10.662], [-3.88, 6.683, 10.665], [-1.913, 3.288, 10.704], [-7.793, 4.516, 11.281], [-1.919, 7.856, 11.283], [-3.887, 4.416, 11.366], [-7.621, -2.253, 11.38], [-5.754, 1.026, 11.41], [-3.847, -2.197, 11.541], [-1.951, 1.091, 11.574], [-6.518, -5.034, 13.496], [-1.882, 8.431, 13.547], [-6.86, -2.578, 13.602], [-5.545, 0.36, 13.648], [-4.133, 4.12, 13.665], [-3.488, 6.617, 13.739], [-2.122, 1.036, 14.051], [-3.636, -2.159, 14.048], [-6.349, 4.377, 14.437], [-1.31, 4.456, 14.495], [-7.546, 1.071, 14.497], [-5.242, -3.534, 14.872], [-8.272, 3.17, 14.893], [-3.855, -0.095, 14.945], [-2.831, 2.972, 15.007], [-1.695, 6.55, 15.036], [-1.372, -1.112, 15.837], [-7.895, -4.443, 15.86], [-6.677, -1.122, 15.9], [-5.47, 2.204, 15.924], [-4.372, 5.564, 16.016], [-3.916, -2.091, 16.506], [-6.964, 4.576, 16.64], [-2.739, 1.233, 16.688], [-8.098, 1.274, 16.692], [-1.617, 4.608, 16.728], [-3.327, 3.301, 17.225], [-4.486, -0.042, 17.168], [-2.168, 6.695, 17.24], [-5.642, -3.346, 17.138], [-8.728, 3.335, 17.14], [-5.317, 4.001, 18.072], [-6.44, 0.674, 18.075], [-4.192, 7.369, 18.025], [-7.61, -2.659, 18.058], [-1.074, 0.666, 18.048], [-1.649, 2.733, 18.578], [-2.833, -0.575, 18.542], [-8.177, -0.584, 18.565], [-5.913, 6.087, 18.533], [-7.064, 2.745, 18.537], [-6.582, -4.873, 19.388], [-1.978, 8.468, 19.4], [-5.444, -1.549, 19.429], [-3.131, 5.117, 19.406], [-4.28, 1.773, 19.419], [-8.033, -2.515, 20.293], [-1.504, 0.827, 20.268], [-6.884, 0.831, 20.292], [-4.613, 7.51, 20.238], [-5.765, 4.15, 20.265], [-2.068, 2.879, 20.796], [-3.268, -0.418, 20.762], [-8.634, -0.431, 20.751], [-4.412, -3.768, 20.762], [-7.509, 2.901, 20.755], [-4.086, 3.54, 21.599], [-5.224, 0.244, 21.695], [-2.933, 6.936, 21.576], [-6.378, -3.083, 21.679], [-7.544, -6.357, 21.645]]}, "structure_relaxed_in_r2scan": {"lattice_angstrom": [[-1.923, 9.993, 0.0], [-7.693, -6.662, 0.0], [1.514, 3.497, 38.817]], "species": ["Ni", "Ni", "Ni", "Ni", "Ni", "Hf", "Hf", "Hf", "Hf", "Hf", "Ni", "Ni", "Ni", "Ni", "Ni", "Si", "Si", "Si", "Si", "Si", "Si", "Si", "Si", "Si", "Si", "Si", "Ni", "Si", "Si", "Si", "Si", "Si", "Si", "Si", "Si", "Si", "Si", "Si", "Si", "Si", "Si", "Si", "Si", "Si", "Si", "Si", "Si", "Si", "Si", "Si", "Si", "Si", "Si", "Si", "Si", "Si", "Si", "Si", "Si", "Si", "Si", "Si", "Si", "Si", "Si", "Si", "Si", "Si", "Si", "Si", "Si", "Si", "Si", "Si", "Si", "Si", "Si", "Si", "Si", "Si", "Si", "Si", "Si", "Si", "Si", "Si", "Si", "Si", "Si", "Si", "Si", "Si", "Si", "Si", "Si", "Si", "Si", "Si", "Si", "Si", "Si", "Si", "Si", "Si", "Si", "Si", "Si", "Si", "Si", "Si", "Si", "Si", "Si", "Si", "Si", "Si", "Si", "Si", "Si", "Si", "Si", "Si", "Si", "Si", "Si", "Si", "Si", "Si", "Si", "Si", "Si", "Si", "Si", "Si", "Si", "Si", "Si", "Si", "Si", "Si", "Si", "Si", "Si", "Si", "Si", "Si", "Si", "Si", "Si", "Si", "Ni", "Ni", "Ni", "Ni", "Ni", "Hf", "Hf", "Hf", "Hf", "Hf", "Ni", "Ni", "Ni", "Ni", "Ni", "Si", "Si", "Si", "Si", "Si", "Si", "Si", "Si", "Si", "Si", "Ni", "Ni", "Ni", "Ni", "Ni", "Hf", "Hf", "Hf", "Hf", "Hf", "Ni", "Ni", "Ni", "Ni", "Ni", "Si", "Si", "Si", "Si", "Si", "Si", "Si", "Si", "Si", "Si"], "cartesian_positions_angstrom": [[-6.131, 2.122, -16.699], [-5.043, 5.519, -16.634], [-7.336, -1.209, -16.658], [-0.777, 2.148, -16.646], [-1.942, -1.148, -16.461], [-3.361, 1.221, -15.998], [-2.278, 4.532, -15.887], [-8.741, 1.154, -15.878], [-7.538, 4.48, -15.901], [-4.445, -2.154, -15.881], [-4.909, 3.742, -15.0], [-3.888, 6.862, -14.925], [-5.966, 0.173, -14.991], [-0.528, 0.225, -14.856], [-7.074, -3.132, -14.841], [-1.318, 2.276, -14.466], [-7.82, -1.012, -14.46], [-6.419, 2.262, -14.48], [-5.557, 5.66, -14.028], [-2.179, -1.076, -13.994], [-2.171, 6.405, -13.648], [-3.457, 2.835, -13.638], [-4.188, 0.263, -13.671], [-8.563, 2.564, -13.578], [-5.714, -1.675, -13.534], [-6.894, -4.982, -13.489], [-1.478, 4.166, -13.194], [-5.767, 5.567, -11.578], [-1.957, -1.123, -11.517], [-1.948, 5.638, -11.407], [-3.876, 2.17, -11.397], [-7.78, 2.247, -11.369], [-7.59, -4.529, -11.291], [-5.789, -1.213, -11.261], [-1.905, 3.297, -10.737], [-5.797, 3.364, -10.706], [-3.85, -0.056, -10.6], [-3.904, 6.671, -10.637], [-7.697, 0.008, -10.604], [-2.007, 9.932, -10.496], [-5.704, -3.409, -10.485], [-1.881, 3.36, -8.32], [-5.765, 3.338, -8.313], [-3.858, 6.66, -8.27], [-3.836, 0.004, -8.236], [-7.68, 0.018, -8.245], [-1.956, 9.979, -8.172], [-5.734, -3.36, -8.163], [-3.833, 4.434, -7.496], [-5.757, 1.128, -7.472], [-1.933, 1.147, -7.457], [-7.671, -2.212, -7.467], [-1.931, 7.749, -7.452], [-3.824, -2.214, -7.439], [-7.684, 4.409, -7.447], [-7.693, -2.221, -5.104], [-1.923, 7.773, -5.104], [-5.77, 1.11, -5.104], [-7.693, 4.442, -5.104], [-1.923, 1.11, -5.104], [-3.846, 4.442, -5.104], [-3.846, -2.221, -5.104], [-5.77, -1.11, -4.318], [-7.693, 2.221, -4.318], [-3.846, 2.221, -4.318], [-5.77, 5.552, -4.318], [-7.693, -4.442, -4.318], [-1.923, 5.552, -4.318], [-1.923, -1.11, -4.318], [-5.77, -1.11, -1.963], [-7.693, 2.221, -1.963], [-3.846, 2.221, -1.963], [-5.77, 5.552, -1.963], [-7.693, -4.442, -1.963], [-1.923, 5.552, -1.963], [-1.923, -1.11, -1.963], [-3.846, 0.0, -1.178], [-5.77, 3.331, -1.178], [-1.923, 3.331, -1.178], [-3.846, 6.662, -1.178], [-5.77, -3.331, -1.178], [-7.693, 0.0, -1.178], [-1.923, 9.993, -1.178], [-3.846, 0.0, 1.178], [-5.77, 3.331, 1.178], [-1.923, 3.331, 1.178], [-3.846, 6.662, 1.178], [-5.77, -3.331, 1.178], [-7.693, 0.0, 1.178], [-1.923, 9.993, 1.178], [-1.923, 1.11, 1.963], [-3.846, 4.442, 1.963], [-7.693, -2.221, 1.963], [-1.923, 7.773, 1.963], [-3.846, -2.221, 1.963], [-5.77, 1.11, 1.963], [-7.693, 4.442, 1.963], [-1.923, 1.11, 4.318], [-3.846, 4.442, 4.318], [-7.693, -2.221, 4.318], [-1.923, 7.773, 4.318], [-3.846, -2.221, 4.318], [-5.77, 1.11, 4.318], [-7.693, 4.442, 4.318], [-7.693, -4.442, 5.104], [-1.923, 5.552, 5.104], [-5.77, -1.11, 5.104], [-7.693, 2.221, 5.104], [-1.923, -1.11, 5.104], [-3.846, 2.221, 5.104], [-5.77, 5.552, 5.104], [-1.946, -1.121, 7.438], [-7.702, -4.411, 7.45], [-5.765, -1.088, 7.452], [-7.718, 2.212, 7.464], [-5.762, 5.522, 7.456], [-1.941, 5.538, 7.477], [-3.853, 2.224, 7.489], [-0.039, 0.026, 8.171], [-5.74, -3.315, 8.18], [-7.708, -0.016, 8.248], [-3.835, -0.002, 8.263], [-5.805, 3.302, 8.292], [-3.863, 6.66, 8.252], [-1.927, 3.326, 8.313], [-0.086, 0.062, 10.495], [-5.71, -3.283, 10.507], [-7.695, -0.012, 10.608], [-3.814, -0.022, 10.626], [-5.835, 3.307, 10.68], [-3.874, 6.693, 10.621], [-1.921, 3.292, 10.707], [-7.805, 4.513, 11.293], [-1.92, 7.852, 11.277], [-3.888, 4.444, 11.355], [-7.627, -2.249, 11.379], [-5.756, 1.026, 11.416], [-3.837, -2.209, 11.531], [-1.948, 1.088, 11.567], [-6.553, -4.996, 13.498], [-1.921, 8.397, 13.542], [-6.842, -2.519, 13.602], [-5.599, 0.269, 13.641], [-4.158, 4.167, 13.66], [-3.53, 6.613, 13.799], [-2.091, 1.044, 14.018], [-3.676, -2.126, 14.033], [-6.38, 4.395, 14.425], [-1.32, 4.444, 14.504], [-7.564, 1.088, 14.498], [-5.261, -3.521, 14.88], [-8.292, 3.182, 14.895], [-3.847, -0.049, 14.921], [-2.866, 2.952, 14.966], [-1.706, 6.549, 15.054], [-1.368, -1.122, 15.857], [-7.882, -4.429, 15.892], [-6.686, -1.118, 15.921], [-5.471, 2.208, 15.904], [-4.388, 5.549, 16.062], [-3.896, -2.082, 16.492], [-6.943, 4.572, 16.636], [-2.688, 1.227, 16.657], [-8.085, 1.277, 16.689], [-1.607, 4.606, 16.724], [-3.31, 3.287, 17.217], [-4.456, -0.028, 17.148], [-2.159, 6.691, 17.241], [-5.621, -3.341, 17.14], [-8.72, 3.336, 17.143], [-5.318, 3.983, 18.077], [-6.427, 0.682, 18.061], [-4.195, 7.37, 18.037], [-7.603, -2.65, 18.058], [-1.074, 0.669, 18.061], [-1.656, 2.742, 18.587], [-2.849, -0.57, 18.555], [-8.182, -0.564, 18.58], [-5.923, 6.079, 18.555], [-7.084, 2.747, 18.56], [-6.561, -4.878, 19.377], [-1.968, 8.457, 19.401], [-5.427, -1.552, 19.45], [-3.118, 5.115, 19.414], [-4.26, 1.777, 19.443], [-7.99, -2.518, 20.286], [-1.459, 0.82, 20.272], [-6.838, 0.822, 20.279], [-4.581, 7.494, 20.243], [-5.731, 4.12, 20.267], [-2.033, 2.879, 20.8], [-3.23, -0.43, 20.768], [-8.604, -0.421, 20.763], [-4.386, -3.791, 20.777], [-7.491, 2.884, 20.782], [-4.06, 3.541, 21.615], [-5.199, 0.232, 21.698], [-2.923, 6.949, 21.599], [-6.366, -3.105, 21.692], [-7.543, -6.373, 21.679]]}}, {"contact_face": "(101)", "contact_strains_percent": [-1.4, -5.3], "area_angstrom2": 89.7, "formula": "Hf20Ni36Si153", "electron_barrier_eV": 0.35, "hole_barrier_eV": 0.77, "interface_energy_J_per_m2": 1.36, "rough_electron_barriers_at_the_semiconductors_upper_and_lower_faces_from_the_field_in_its_middle_eV": [0.54, 0.17], "k_mesh": [4, 4, 1], "largest_force_eV_per_angstrom": 0.057, "relaxation_settled": true, "thickest_mixed_layer_angstrom": 0.4, "contact_atoms": 96, "contact_atoms_over_3.6_angstrom_from_the_semiconductors": 67, "structure_from_the_learned_potential": {"lattice_angstrom": [[-1.923, 9.993, 0.0], [-7.693, -6.662, 0.0], [-0.051, -2.057, 39.586]], "species": ["Ni", "Ni", "Ni", "Ni", "Ni", "Si", "Si", "Si", "Si", "Si", "Si", "Si", "Si", "Si", "Si", "Ni", "Ni", "Ni", "Ni", "Hf", "Hf", "Hf", "Hf", "Hf", "Ni", "Si", "Si", "Si", "Si", "Si", "Si", "Si", "Si", "Si", "Si", "Si", "Si", "Si", "Si", "Si", "Si", "Si", "Si", "Si", "Si", "Si", "Si", "Si", "Si", "Si", "Si", "Si", "Si", "Si", "Si", "Si", "Si", "Si", "Si", "Si", "Si", "Si", "Si", "Si", "Si", "Si", "Si", "Si", "Si", "Si", "Si", "Si", "Si", "Si", "Si", "Si", "Si", "Si", "Si", "Si", "Si", "Si", "Si", "Si", "Si", "Si", "Si", "Si", "Si", "Si", "Si", "Si", "Si", "Si", "Si", "Si", "Si", "Si", "Si", "Si", "Si", "Si", "Si", "Si", "Si", "Si", "Si", "Si", "Si", "Si", "Si", "Si", "Si", "Si", "Si", "Si", "Si", "Si", "Si", "Si", "Si", "Si", "Si", "Si", "Si", "Si", "Si", "Si", "Si", "Si", "Si", "Si", "Si", "Si", "Si", "Si", "Si", "Ni", "Si", "Si", "Si", "Si", "Si", "Si", "Si", "Si", "Si", "Si", "Si", "Ni", "Ni", "Ni", "Ni", "Ni", "Hf", "Hf", "Hf", "Hf", "Hf", "Ni", "Ni", "Ni", "Ni", "Ni", "Si", "Si", "Si", "Si", "Si", "Si", "Si", "Si", "Si", "Si", "Ni", "Ni", "Ni", "Ni", "Ni", "Hf", "Hf", "Hf", "Hf", "Hf", "Ni", "Ni", "Ni", "Ni", "Ni", "Si", "Si", "Si", "Si", "Si", "Si", "Si", "Si", "Si", "Si", "Ni", "Ni", "Ni", "Ni", "Ni", "Hf", "Hf", "Hf", "Hf", "Hf"], "cartesian_positions_angstrom": [[-1.556, 1.368, -15.794], [-5.072, 0.664, -15.778], [-5.786, -4.644, -15.737], [-4.244, 6.016, -15.736], [-8.501, -0.001, -15.71], [-4.281, -3.01, -15.309], [-7.766, -3.726, -15.306], [-2.78, 7.655, -15.287], [-3.551, 2.146, -15.244], [-7.036, 1.561, -15.222], [-3.967, 4.278, -14.336], [-8.087, -1.676, -14.264], [-7.511, 3.659, -14.262], [-4.386, -0.839, -14.256], [-1.518, -0.232, -14.244], [-2.397, 5.796, -13.892], [-5.928, 5.147, -13.874], [-6.462, -0.242, -13.809], [-7.564, -5.449, -13.808], [-6.012, -3.107, -13.299], [-1.929, 2.941, -13.271], [-4.492, 7.383, -13.266], [-5.409, 2.232, -13.233], [-8.923, 1.589, -13.217], [-3.111, 0.248, -12.657], [-2.052, 5.665, -11.664], [-5.878, -0.873, -11.626], [-5.856, 5.541, -11.625], [-7.624, -4.582, -11.592], [-1.776, -1.057, -11.265], [-3.617, 2.146, -11.245], [-7.452, 2.224, -11.174], [-5.808, -3.259, -10.672], [-1.75, 3.434, -10.627], [-7.794, -0.007, -10.589], [-3.938, 6.637, -10.59], [-5.557, 3.414, -10.569], [-9.429, 3.338, -10.545], [-3.898, -0.074, -10.511], [-5.79, -3.313, -8.301], [-1.886, 3.348, -8.271], [-3.887, 6.652, -8.246], [-7.749, -0.015, -8.245], [-5.726, 3.332, -8.23], [-9.586, 3.32, -8.212], [-3.859, -0.018, -8.191], [-1.912, 1.112, -7.483], [-7.667, 4.452, -7.476], [-5.805, 1.1, -7.473], [-1.954, 7.764, -7.457], [-3.816, 4.438, -7.457], [-3.871, -2.238, -7.454], [-7.687, -2.216, -7.452], [-7.693, -2.221, -5.104], [-1.923, 7.773, -5.104], [-5.77, 1.11, -5.104], [-7.693, 4.442, -5.104], [-1.923, 1.11, -5.104], [-3.846, 4.442, -5.104], [-3.846, -2.221, -5.104], [-5.77, -1.11, -4.318], [-7.693, 2.221, -4.318], [-3.846, 2.221, -4.318], [-5.77, 5.552, -4.318], [-7.693, -4.442, -4.318], [-1.923, 5.552, -4.318], [-1.923, -1.11, -4.318], [-5.77, -1.11, -1.963], [-7.693, 2.221, -1.963], [-3.846, 2.221, -1.963], [-5.77, 5.552, -1.963], [-7.693, -4.442, -1.963], [-1.923, 5.552, -1.963], [-1.923, -1.11, -1.963], [-3.846, 0.0, -1.178], [-5.77, 3.331, -1.178], [-1.923, 3.331, -1.178], [-3.846, 6.662, -1.178], [-5.77, -3.331, -1.178], [-7.693, 0.0, -1.178], [-1.923, 9.993, -1.178], [-3.846, 0.0, 1.178], [-5.77, 3.331, 1.178], [-1.923, 3.331, 1.178], [-3.846, 6.662, 1.178], [-5.77, -3.331, 1.178], [-7.693, 0.0, 1.178], [-1.923, 9.993, 1.178], [-1.923, 1.11, 1.963], [-3.846, 4.442, 1.963], [-7.693, -2.221, 1.963], [-1.923, 7.773, 1.963], [-3.846, -2.221, 1.963], [-5.77, 1.11, 1.963], [-7.693, 4.442, 1.963], [-1.923, 1.11, 4.318], [-3.846, 4.442, 4.318], [-7.693, -2.221, 4.318], [-1.923, 7.773, 4.318], [-3.846, -2.221, 4.318], [-5.77, 1.11, 4.318], [-7.693, 4.442, 4.318], [-7.693, -4.442, 5.104], [-1.923, 5.552, 5.104], [-5.77, -1.11, 5.104], [-7.693, 2.221, 5.104], [-1.923, -1.11, 5.104], [-3.846, 2.221, 5.104], [-5.77, 5.552, 5.104], [-3.854, 2.218, 7.426], [-7.699, -4.423, 7.436], [-7.702, 2.221, 7.457], [-5.765, -1.129, 7.464], [-1.934, -1.134, 7.466], [-5.767, 5.55, 7.489], [-1.931, 5.551, 7.496], [-0.024, 0.027, 8.186], [-3.845, 0.016, 8.209], [-1.943, 3.303, 8.232], [-5.765, 3.311, 8.231], [-7.674, -0.001, 8.246], [-5.782, -3.351, 8.291], [-3.853, 6.654, 8.349], [-0.053, 0.058, 10.516], [-3.85, 0.064, 10.546], [-1.952, 3.237, 10.58], [-5.755, 3.279, 10.586], [-7.629, 0.001, 10.6], [-5.808, -3.361, 10.678], [-3.892, 6.695, 10.795], [-1.866, 7.827, 11.248], [-7.776, -2.233, 11.341], [-7.689, 4.349, 11.348], [-3.955, -2.103, 11.392], [-3.829, 4.391, 11.41], [-5.722, 1.089, 11.52], [-1.956, 1.039, 11.583], [-2.934, 5.674, 13.231], [-1.668, 8.601, 13.418], [-8.556, -2.215, 13.533], [-4.503, -1.481, 13.579], [-7.476, 3.546, 13.561], [-2.046, -0.746, 13.611], [-4.414, 3.919, 13.673], [-5.491, 0.794, 13.963], [-2.106, 1.565, 14.166], [-6.292, -4.414, 14.443], [-4.786, 6.16, 14.441], [-8.841, -0.122, 14.449], [-7.482, 1.636, 14.804], [-3.134, 7.599, 14.944], [-4.038, 2.209, 14.958], [-0.581, 2.88, 15.021], [-4.77, -3.023, 15.079], [-6.86, -1.297, 15.818], [-0.044, 0.183, 15.796], [-6.147, 4.151, 15.858], [-3.432, -0.502, 15.888], [-2.696, 4.711, 15.906], [-5.638, 1.152, 16.463], [-2.168, 1.895, 16.634], [-8.998, 0.513, 16.627], [-4.784, 6.568, 16.687], [-6.364, -4.088, 16.701], [-7.547, 2.108, 17.092], [-8.339, -3.241, 17.205], [-3.261, 8.095, 17.161], [-4.165, 2.72, 17.166], [-4.835, -2.559, 17.248], [-7.955, 4.137, 18.022], [-8.697, -1.182, 18.042], [-1.783, 0.158, 18.019], [-4.486, 4.801, 18.045], [-5.265, -0.472, 18.004], [-7.219, 0.393, 18.503], [-7.986, -4.973, 18.542], [-2.975, 6.344, 18.524], [-3.749, 1.031, 18.533], [-6.448, 5.665, 18.546], [-6.666, -2.511, 19.392], [-9.34, 2.146, 19.375], [-2.442, 3.476, 19.396], [-3.188, -1.841, 19.384], [-5.904, 2.812, 19.395], [-5.346, -0.052, 20.224], [-8.036, 4.594, 20.248], [-8.791, -0.738, 20.251], [-1.873, 0.615, 20.238], [-4.568, 5.272, 20.256], [-7.303, 0.809, 20.749], [-8.071, -4.51, 20.759], [-3.052, 6.812, 20.732], [-3.842, 1.469, 20.761], [-4.62, -3.85, 20.742], [-7.686, 2.862, 21.612], [-8.472, -2.47, 21.632], [-1.529, -1.124, 21.575], [-4.231, 3.524, 21.615], [-5.026, -1.792, 21.582], [-6.988, -0.92, 22.134], [-7.719, -6.258, 22.094], [-2.739, 5.075, 22.106], [-3.506, -0.28, 22.111], [-6.19, 4.402, 22.097], [-6.4, -3.787, 22.978], [-9.111, 0.887, 22.977], [-2.194, 2.181, 22.99], [-4.861, 6.868, 22.871], [-5.658, 1.516, 22.992]]}, "structure_relaxed_in_r2scan": {"lattice_angstrom": [[-1.923, 9.993, 0.0], [-7.693, -6.662, 0.0], [-0.046, -2.074, 39.586]], "species": ["Ni", "Ni", "Ni", "Ni", "Ni", "Si", "Si", "Si", "Si", "Si", "Si", "Si", "Si", "Si", "Si", "Ni", "Ni", "Ni", "Ni", "Hf", "Hf", "Hf", "Hf", "Hf", "Ni", "Si", "Si", "Si", "Si", "Si", "Si", "Si", "Si", "Si", "Si", "Si", "Si", "Si", "Si", "Si", "Si", "Si", "Si", "Si", "Si", "Si", "Si", "Si", "Si", "Si", "Si", "Si", "Si", "Si", "Si", "Si", "Si", "Si", "Si", "Si", "Si", "Si", "Si", "Si", "Si", "Si", "Si", "Si", "Si", "Si", "Si", "Si", "Si", "Si", "Si", "Si", "Si", "Si", "Si", "Si", "Si", "Si", "Si", "Si", "Si", "Si", "Si", "Si", "Si", "Si", "Si", "Si", "Si", "Si", "Si", "Si", "Si", "Si", "Si", "Si", "Si", "Si", "Si", "Si", "Si", "Si", "Si", "Si", "Si", "Si", "Si", "Si", "Si", "Si", "Si", "Si", "Si", "Si", "Si", "Si", "Si", "Si", "Si", "Si", "Si", "Si", "Si", "Si", "Si", "Si", "Si", "Si", "Si", "Si", "Si", "Si", "Si", "Ni", "Si", "Si", "Si", "Si", "Si", "Si", "Si", "Si", "Si", "Si", "Si", "Ni", "Ni", "Ni", "Ni", "Ni", "Hf", "Hf", "Hf", "Hf", "Hf", "Ni", "Ni", "Ni", "Ni", "Ni", "Si", "Si", "Si", "Si", "Si", "Si", "Si", "Si", "Si", "Si", "Ni", "Ni", "Ni", "Ni", "Ni", "Hf", "Hf", "Hf", "Hf", "Hf", "Ni", "Ni", "Ni", "Ni", "Ni", "Si", "Si", "Si", "Si", "Si", "Si", "Si", "Si", "Si", "Si", "Ni", "Ni", "Ni", "Ni", "Ni", "Hf", "Hf", "Hf", "Hf", "Hf"], "cartesian_positions_angstrom": [[-1.554, 1.353, -15.798], [-5.07, 0.663, -15.767], [-5.792, -4.656, -15.758], [-4.244, 6.021, -15.747], [-8.498, 0.001, -15.722], [-4.286, -3.029, -15.317], [-7.764, -3.741, -15.306], [-2.773, 7.647, -15.287], [-3.545, 2.162, -15.234], [-7.042, 1.576, -15.231], [-3.954, 4.296, -14.348], [-8.083, -1.671, -14.297], [-7.506, 3.674, -14.268], [-4.416, -0.871, -14.252], [-1.479, -0.246, -14.248], [-2.392, 5.812, -13.882], [-5.919, 5.151, -13.875], [-6.482, -0.206, -13.797], [-7.562, -5.443, -13.78], [-6.03, -3.102, -13.326], [-1.906, 2.983, -13.283], [-4.5, 7.382, -13.277], [-5.416, 2.27, -13.24], [-8.899, 1.597, -13.231], [-3.099, 0.242, -12.65], [-2.06, 5.645, -11.671], [-5.918, -0.88, -11.632], [-5.864, 5.519, -11.631], [-7.62, -4.572, -11.578], [-1.769, -1.063, -11.282], [-3.606, 2.135, -11.263], [-7.444, 2.192, -11.166], [-5.794, -3.264, -10.668], [-1.747, 3.414, -10.604], [-7.816, -0.041, -10.563], [-3.939, 6.617, -10.596], [-5.551, 3.394, -10.555], [-9.428, 3.33, -10.559], [-3.916, -0.108, -10.55], [-5.785, -3.307, -8.296], [-1.889, 3.351, -8.253], [-3.892, 6.661, -8.245], [-7.754, -0.015, -8.225], [-5.728, 3.335, -8.22], [-9.587, 3.32, -8.22], [-3.858, -0.009, -8.218], [-1.912, 1.112, -7.485], [-7.671, 4.457, -7.478], [-5.801, 1.099, -7.472], [-1.957, 7.766, -7.45], [-3.819, 4.447, -7.453], [-3.87, -2.224, -7.455], [-7.684, -2.216, -7.443], [-7.693, -2.221, -5.104], [-1.923, 7.773, -5.104], [-5.77, 1.11, -5.104], [-7.693, 4.442, -5.104], [-1.923, 1.11, -5.104], [-3.846, 4.442, -5.104], [-3.846, -2.221, -5.104], [-5.77, -1.11, -4.318], [-7.693, 2.221, -4.318], [-3.846, 2.221, -4.318], [-5.77, 5.552, -4.318], [-7.693, -4.442, -4.318], [-1.923, 5.552, -4.318], [-1.923, -1.11, -4.318], [-5.77, -1.11, -1.963], [-7.693, 2.221, -1.963], [-3.846, 2.221, -1.963], [-5.77, 5.552, -1.963], [-7.693, -4.442, -1.963], [-1.923, 5.552, -1.963], [-1.923, -1.11, -1.963], [-3.846, 0.0, -1.178], [-5.77, 3.331, -1.178], [-1.923, 3.331, -1.178], [-3.846, 6.662, -1.178], [-5.77, -3.331, -1.178], [-7.693, 0.0, -1.178], [-1.923, 9.993, -1.178], [-3.846, 0.0, 1.178], [-5.77, 3.331, 1.178], [-1.923, 3.331, 1.178], [-3.846, 6.662, 1.178], [-5.77, -3.331, 1.178], [-7.693, 0.0, 1.178], [-1.923, 9.993, 1.178], [-1.923, 1.11, 1.963], [-3.846, 4.442, 1.963], [-7.693, -2.221, 1.963], [-1.923, 7.773, 1.963], [-3.846, -2.221, 1.963], [-5.77, 1.11, 1.963], [-7.693, 4.442, 1.963], [-1.923, 1.11, 4.318], [-3.846, 4.442, 4.318], [-7.693, -2.221, 4.318], [-1.923, 7.773, 4.318], [-3.846, -2.221, 4.318], [-5.77, 1.11, 4.318], [-7.693, 4.442, 4.318], [-7.693, -4.442, 5.104], [-1.923, 5.552, 5.104], [-5.77, -1.11, 5.104], [-7.693, 2.221, 5.104], [-1.923, -1.11, 5.104], [-3.846, 2.221, 5.104], [-5.77, 5.552, 5.104], [-3.852, 2.214, 7.425], [-7.697, -4.423, 7.434], [-7.702, 2.212, 7.454], [-5.769, -1.135, 7.465], [-1.937, -1.138, 7.467], [-5.763, 5.547, 7.491], [-1.934, 5.542, 7.503], [-0.023, 0.026, 8.164], [-3.85, 0.011, 8.202], [-1.94, 3.289, 8.239], [-5.766, 3.302, 8.221], [-7.676, -0.008, 8.247], [-5.78, -3.358, 8.288], [-3.85, 6.65, 8.36], [-0.04, 0.029, 10.485], [-3.861, 0.043, 10.538], [-1.95, 3.205, 10.596], [-5.758, 3.272, 10.571], [-7.64, -0.014, 10.602], [-5.816, -3.383, 10.674], [-3.894, 6.674, 10.8], [-1.869, 7.817, 11.244], [-7.775, -2.249, 11.344], [-7.692, 4.328, 11.339], [-3.959, -2.13, 11.377], [-3.83, 4.356, 11.412], [-5.731, 1.08, 11.521], [-1.942, 0.972, 11.559], [-2.931, 5.656, 13.223], [-1.658, 8.634, 13.397], [-8.571, -2.188, 13.528], [-4.48, -1.454, 13.568], [-7.492, 3.571, 13.57], [-2.027, -0.691, 13.585], [-4.423, 3.931, 13.684], [-5.498, 0.823, 13.963], [-2.096, 1.607, 14.228], [-6.286, -4.382, 14.436], [-4.762, 6.167, 14.46], [-8.849, -0.1, 14.433], [-7.493, 1.64, 14.809], [-3.114, 7.633, 14.934], [-4.045, 2.221, 14.976], [-0.567, 2.929, 15.026], [-4.754, -2.993, 15.079], [-6.859, -1.293, 15.823], [-0.022, 0.199, 15.794], [-6.13, 4.154, 15.866], [-3.441, -0.466, 15.895], [-2.702, 4.708, 15.918], [-5.648, 1.145, 16.447], [-2.158, 1.902, 16.631], [-8.993, 0.495, 16.62], [-4.774, 6.567, 16.692], [-6.34, -4.083, 16.686], [-7.554, 2.11, 17.089], [-8.326, -3.239, 17.212], [-3.261, 8.107, 17.14], [-4.16, 2.712, 17.176], [-4.824, -2.546, 17.247], [-7.944, 4.15, 18.013], [-8.698, -1.177, 18.043], [-1.773, 0.175, 18.014], [-4.482, 4.804, 18.043], [-5.264, -0.451, 18.009], [-7.225, 0.419, 18.505], [-7.976, -4.948, 18.549], [-2.978, 6.373, 18.518], [-3.738, 1.053, 18.564], [-6.449, 5.695, 18.558], [-6.667, -2.502, 19.393], [-9.342, 2.152, 19.368], [-2.437, 3.476, 19.409], [-3.182, -1.826, 19.375], [-5.891, 2.805, 19.402], [-5.341, -0.064, 20.225], [-8.025, 4.572, 20.234], [-8.786, -0.756, 20.243], [-1.855, 0.604, 20.238], [-4.564, 5.254, 20.245], [-7.304, 0.798, 20.748], [-8.055, -4.514, 20.762], [-3.052, 6.805, 20.726], [-3.832, 1.454, 20.783], [-4.617, -3.85, 20.743], [-7.677, 2.86, 21.613], [-8.465, -2.469, 21.635], [-1.532, -1.123, 21.579], [-4.228, 3.524, 21.621], [-5.025, -1.785, 21.592], [-6.99, -0.907, 22.144], [-7.716, -6.248, 22.092], [-2.736, 5.086, 22.113], [-3.508, -0.283, 22.138], [-6.19, 4.417, 22.092], [-6.385, -3.784, 22.996], [-9.118, 0.887, 22.976], [-2.178, 2.17, 22.997], [-4.856, 6.854, 22.861], [-5.641, 1.508, 23.006]]}}, {"contact_face": "(101)", "contact_strains_percent": [5.2, -4.9], "area_angstrom2": 115.3, "formula": "Hf18Ni39Si194", "electron_barrier_eV": 0.64, "hole_barrier_eV": 0.48, "interface_energy_J_per_m2": 1.31, "k_mesh": [4, 2, 1], "largest_force_eV_per_angstrom": 0.062, "relaxation_settled": true, "thickest_mixed_layer_angstrom": 0.7, "contact_atoms": 105, "contact_atoms_over_3.6_angstrom_from_the_semiconductors": 74, "structure_from_the_learned_potential": {"lattice_angstrom": [[-1.923, 9.993, 0.0], [-11.539, 0.0, 0.0], [2.689, -2.597, 38.47]], "species": ["Ni", "Ni", "Ni", "Ni", "Ni", "Ni", "Hf", "Hf", "Hf", "Hf", "Hf", "Hf", "Ni", "Ni", "Ni", "Ni", "Ni", "Ni", "Si", "Si", "Si", "Si", "Si", "Si", "Si", "Si", "Si", "Si", "Si", "Si", "Si", "Si", "Si", "Si", "Si", "Si", "Si", "Si", "Si", "Si", "Si", "Si", "Si", "Si", "Si", "Si", "Si", "Si", "Si", "Si", "Si", "Si", "Si", "Si", "Si", "Si", "Si", "Si", "Si", "Si", "Si", "Si", "Si", "Si", "Si", "Si", "Si", "Si", "Si", "Si", "Si", "Si", "Si", "Si", "Si", "Si", "Si", "Si", "Si", "Si", "Si", "Si", "Si", "Si", "Si", "Si", "Si", "Si", "Si", "Si", "Si", "Si", "Si", "Si", "Si", "Si", "Si", "Si", "Si", "Si", "Si", "Si", "Si", "Si", "Si", "Si", "Si", "Si", "Si", "Si", "Si", "Si", "Si", "Si", "Si", "Si", "Si", "Si", "Si", "Si", "Si", "Si", "Si", "Si", "Si", "Si", "Si", "Si", "Si", "Si", "Si", "Si", "Si", "Si", "Si", "Si", "Si", "Si", "Si", "Si", "Si", "Si", "Si", "Si", "Si", "Si", "Si", "Si", "Si", "Si", "Si", "Si", "Si", "Si", "Si", "Si", "Si", "Si", "Si", "Si", "Si", "Si", "Si", "Si", "Si", "Si", "Si", "Si", "Si", "Si", "Si", "Si", "Si", "Si", "Si", "Ni", "Ni", "Si", "Si", "Si", "Si", "Ni", "Si", "Si", "Si", "Si", "Si", "Si", "Si", "Si", "Si", "Ni", "Ni", "Ni", "Ni", "Ni", "Ni", "Hf", "Hf", "Hf", "Hf", "Hf", "Hf", "Ni", "Ni", "Ni", "Ni", "Ni", "Ni", "Si", "Si", "Si", "Si", "Si", "Si", "Si", "Si", "Si", "Si", "Si", "Si", "Ni", "Ni", "Ni", "Ni", "Ni", "Ni", "Hf", "Hf", "Hf", "Hf", "Hf", "Hf", "Ni", "Ni", "Ni", "Ni", "Ni", "Ni", "Si", "Si", "Si", "Si", "Si", "Si", "Si", "Si", "Si", "Si", "Si", "Si"], "cartesian_positions_angstrom": [[-5.216, 8.501, -16.67], [-1.974, 1.834, -16.674], [-12.186, 5.184, -16.668], [-6.472, 5.246, -16.581], [-10.923, 8.567, -16.584], [-7.762, 1.948, -16.42], [-4.84, 0.916, -15.826], [-8.146, 7.588, -15.827], [-9.412, 4.174, -15.807], [-10.548, 0.862, -15.795], [-3.43, 4.239, -15.758], [-2.1, 7.613, -15.756], [-3.976, 9.932, -15.03], [-0.69, 3.237, -15.016], [-10.91, 6.73, -14.948], [-9.668, 9.965, -14.896], [-5.097, 6.623, -14.83], [-6.359, 3.356, -14.777], [-5.841, 8.717, -14.496], [-7.215, 5.456, -14.444], [-2.425, 1.999, -14.437], [-12.497, 5.322, -14.41], [-11.439, 8.775, -14.123], [-8.182, 2.02, -14.022], [-7.918, 9.382, -13.678], [-10.575, 2.682, -13.67], [-9.425, 5.765, -13.638], [-3.054, 6.066, -13.611], [-4.603, 2.453, -13.607], [-3.663, 8.373, -13.527], [-5.195, 4.841, -13.392], [-11.522, 8.867, -11.639], [-7.745, 2.193, -11.536], [-1.994, 5.594, -11.465], [-11.405, 2.292, -11.472], [-7.697, 8.941, -11.391], [-3.91, 2.218, -11.368], [-9.576, 5.587, -11.33], [-3.809, 8.823, -11.256], [-5.701, 5.454, -11.19], [-1.904, 3.338, -10.772], [-11.564, 6.7, -10.711], [-11.457, 0.023, -10.706], [-9.674, 9.99, -10.662], [-7.645, 6.694, -10.622], [-5.752, 9.99, -10.608], [-9.545, 3.356, -10.549], [-5.846, 3.231, -10.5], [-3.824, 6.631, -10.408], [-1.909, 3.338, -8.35], [-11.552, 6.672, -8.317], [-11.508, 0.016, -8.31], [-9.643, 9.991, -8.287], [-7.673, 6.689, -8.254], [-5.753, 10.006, -8.246], [-9.594, 3.351, -8.208], [-5.8, 3.29, -8.174], [-3.832, 6.647, -8.108], [-1.896, 1.128, -7.491], [-11.547, 4.455, -7.486], [-9.627, 7.773, -7.485], [-1.896, 7.797, -7.458], [-9.611, 1.12, -7.457], [-3.836, 4.398, -7.457], [-5.784, 1.07, -7.45], [-5.765, 7.792, -7.439], [-7.686, 4.47, -7.439], [-7.693, 4.442, -5.104], [-9.616, 7.773, -5.104], [-9.616, 1.11, -5.104], [-3.846, 4.442, -5.104], [-5.77, 7.773, -5.104], [-5.77, 1.11, -5.104], [-11.539, 4.442, -5.104], [-1.923, 7.773, -5.104], [-1.923, 1.11, -5.104], [-5.77, 5.552, -4.318], [-7.693, 8.883, -4.318], [-7.693, 2.221, -4.318], [-1.923, 5.552, -4.318], [-3.846, 8.883, -4.318], [-3.846, 2.221, -4.318], [-9.616, 5.552, -4.318], [-11.539, 8.883, -4.318], [-11.539, 2.221, -4.318], [-5.77, 5.552, -1.963], [-7.693, 8.883, -1.963], [-7.693, 2.221, -1.963], [-1.923, 5.552, -1.963], [-3.846, 8.883, -1.963], [-3.846, 2.221, -1.963], [-9.616, 5.552, -1.963], [-11.539, 8.883, -1.963], [-11.539, 2.221, -1.963], [-3.846, 6.662, -1.178], [-5.77, 9.993, -1.178], [-5.77, 3.331, -1.178], [-11.539, 6.662, -1.178], [-1.923, 9.993, -1.178], [-1.923, 3.331, -1.178], [-7.693, 6.662, -1.178], [-9.616, 9.993, -1.178], [-9.616, 3.331, -1.178], [-3.846, 6.662, 1.178], [-5.77, 9.993, 1.178], [-5.77, 3.331, 1.178], [-11.539, 6.662, 1.178], [-1.923, 9.993, 1.178], [-1.923, 3.331, 1.178], [-7.693, 6.662, 1.178], [-9.616, 9.993, 1.178], [-9.616, 3.331, 1.178], [-1.923, 7.773, 1.963], [-1.923, 1.11, 1.963], [-3.846, 4.442, 1.963], [-9.616, 7.773, 1.963], [-9.616, 1.11, 1.963], [-11.539, 4.442, 1.963], [-5.77, 7.773, 1.963], [-5.77, 1.11, 1.963], [-7.693, 4.442, 1.963], [-1.923, 7.773, 4.318], [-1.923, 1.11, 4.318], [-3.846, 4.442, 4.318], [-9.616, 7.773, 4.318], [-9.616, 1.11, 4.318], [-11.539, 4.442, 4.318], [-5.77, 7.773, 4.318], [-5.77, 1.11, 4.318], [-7.693, 4.442, 4.318], [-11.539, 8.883, 5.104], [-11.539, 2.221, 5.104], [-1.923, 5.552, 5.104], [-7.693, 8.883, 5.104], [-7.693, 2.221, 5.104], [-9.616, 5.552, 5.104], [-3.846, 8.883, 5.104], [-3.846, 2.221, 5.104], [-5.77, 5.552, 5.104], [-9.626, 5.514, 7.436], [-11.555, 2.204, 7.446], [-1.939, 5.592, 7.446], [-11.518, 8.92, 7.448], [-3.878, 2.213, 7.458], [-7.693, 8.871, 7.464], [-3.87, 8.87, 7.491], [-5.756, 5.535, 7.493], [-7.676, 2.211, 7.504], [-1.948, 3.358, 8.123], [-11.521, 6.694, 8.147], [-7.716, 6.63, 8.193], [-1.931, 9.974, 8.241], [-9.638, 3.296, 8.259], [-5.795, 9.996, 8.287], [-9.584, 9.977, 8.32], [-3.85, 6.658, 8.346], [-5.758, 3.33, 8.354], [-1.96, 3.416, 10.43], [-11.502, 6.726, 10.459], [-7.765, 6.656, 10.543], [-1.934, 9.984, 10.596], [-9.678, 3.29, 10.624], [-3.901, 0.063, 10.689], [-9.554, 9.955, 10.713], [-5.738, 3.362, 10.764], [-3.924, 6.645, 10.78], [-1.908, 1.218, 11.208], [-11.604, 4.536, 11.218], [-5.905, 7.796, 11.368], [-1.877, 7.751, 11.364], [-7.776, 4.426, 11.368], [-9.609, 1.036, 11.393], [-9.617, 7.711, 11.509], [-3.76, 4.403, 11.616], [-5.794, 1.16, 11.636], [-3.08, 6.312, 13.073], [-8.701, 6.247, 13.15], [-12.307, 5.177, 13.379], [-1.976, 1.886, 13.434], [-12.608, 7.661, 13.583], [-6.606, 7.553, 13.614], [-2.693, 3.979, 13.638], [-3.778, 0.185, 13.691], [-7.906, 4.074, 13.669], [-9.392, 0.616, 13.678], [-5.911, 1.338, 14.129], [-9.047, 8.109, 14.25], [-4.63, 4.704, 14.327], [-10.105, 4.598, 14.363], [-3.284, 8.104, 14.449], [-11.466, 1.296, 14.489], [-10.927, 6.675, 14.734], [-12.106, 3.431, 14.843], [-1.906, 0.166, 14.974], [-7.64, 0.13, 14.928], [-5.02, 6.777, 14.97], [-6.292, 3.384, 14.971], [-3.62, 2.459, 15.728], [-9.155, 2.488, 15.796], [-2.266, 5.794, 15.787], [-7.827, 5.858, 15.8], [-12.432, 9.119, 15.829], [-6.778, 9.168, 15.867], [-3.745, 8.214, 16.663], [-9.535, 8.12, 16.511], [-5.049, 4.861, 16.635], [-0.528, 1.517, 16.652], [-10.758, 4.802, 16.554], [-6.331, 1.502, 16.596], [-5.601, 6.974, 17.143], [-11.392, 6.89, 17.017], [-6.895, 3.614, 17.129], [-2.426, 0.324, 17.155], [-1.134, 3.616, 17.065], [-8.174, 0.239, 17.112], [-7.731, 7.59, 17.905], [-1.921, 7.568, 17.895], [-8.983, 4.262, 17.891], [-4.529, 0.946, 17.928], [-3.229, 4.227, 17.887], [-10.252, 0.929, 17.904], [-3.785, 6.342, 18.375], [-9.586, 6.353, 18.336], [-5.101, 3.031, 18.391], [-2.507, 9.68, 18.383], [-10.854, 3.032, 18.367], [-8.296, 9.686, 18.389], [-12.41, 5.369, 19.217], [-6.654, 5.407, 19.246], [-2.149, 2.075, 19.271], [-11.133, 8.682, 19.194], [-7.914, 2.048, 19.229], [-5.37, 8.753, 19.26], [-2.446, 7.75, 20.093], [-8.183, 7.761, 20.106], [-3.713, 4.416, 20.1], [-10.787, 1.095, 20.084], [-9.472, 4.435, 20.082], [-4.986, 1.089, 20.146], [-4.336, 6.523, 20.558], [-10.038, 6.529, 20.551], [-5.59, 3.188, 20.582], [-3.036, 9.866, 20.582], [-11.328, 3.208, 20.584], [-8.758, 9.836, 20.595], [-6.396, 7.242, 21.391], [-12.144, 7.124, 21.338], [-7.678, 3.851, 21.352], [-3.188, 0.538, 21.445], [-1.878, 3.826, 21.412], [-8.964, 0.464, 21.3]]}, "structure_relaxed_in_r2scan": {"lattice_angstrom": [[-1.923, 9.993, 0.0], [-11.539, 0.0, 0.0], [2.68, -2.591, 38.463]], "species": ["Ni", "Ni", "Ni", "Ni", "Ni", "Ni", "Hf", "Hf", "Hf", "Hf", "Hf", "Hf", "Ni", "Ni", "Ni", "Ni", "Ni", "Ni", "Si", "Si", "Si", "Si", "Si", "Si", "Si", "Si", "Si", "Si", "Si", "Si", "Si", "Si", "Si", "Si", "Si", "Si", "Si", "Si", "Si", "Si", "Si", "Si", "Si", "Si", "Si", "Si", "Si", "Si", "Si", "Si", "Si", "Si", "Si", "Si", "Si", "Si", "Si", "Si", "Si", "Si", "Si", "Si", "Si", "Si", "Si", "Si", "Si", "Si", "Si", "Si", "Si", "Si", "Si", "Si", "Si", "Si", "Si", "Si", "Si", "Si", "Si", "Si", "Si", "Si", "Si", "Si", "Si", "Si", "Si", "Si", "Si", "Si", "Si", "Si", "Si", "Si", "Si", "Si", "Si", "Si", "Si", "Si", "Si", "Si", "Si", "Si", "Si", "Si", "Si", "Si", "Si", "Si", "Si", "Si", "Si", "Si", "Si", "Si", "Si", "Si", "Si", "Si", "Si", "Si", "Si", "Si", "Si", "Si", "Si", "Si", "Si", "Si", "Si", "Si", "Si", "Si", "Si", "Si", "Si", "Si", "Si", "Si", "Si", "Si", "Si", "Si", "Si", "Si", "Si", "Si", "Si", "Si", "Si", "Si", "Si", "Si", "Si", "Si", "Si", "Si", "Si", "Si", "Si", "Si", "Si", "Si", "Si", "Si", "Si", "Si", "Si", "Si", "Si", "Si", "Si", "Ni", "Ni", "Si", "Si", "Si", "Si", "Ni", "Si", "Si", "Si", "Si", "Si", "Si", "Si", "Si", "Si", "Ni", "Ni", "Ni", "Ni", "Ni", "Ni", "Hf", "Hf", "Hf", "Hf", "Hf", "Hf", "Ni", "Ni", "Ni", "Ni", "Ni", "Ni", "Si", "Si", "Si", "Si", "Si", "Si", "Si", "Si", "Si", "Si", "Si", "Si", "Ni", "Ni", "Ni", "Ni", "Ni", "Ni", "Hf", "Hf", "Hf", "Hf", "Hf", "Hf", "Ni", "Ni", "Ni", "Ni", "Ni", "Ni", "Si", "Si", "Si", "Si", "Si", "Si", "Si", "Si", "Si", "Si", "Si", "Si"], "cartesian_positions_angstrom": [[-5.236, 8.5, -16.66], [-1.985, 1.827, -16.676], [-12.186, 5.165, -16.685], [-6.485, 5.268, -16.564], [-10.926, 8.559, -16.575], [-7.759, 1.957, -16.415], [-4.838, 0.901, -15.818], [-8.162, 7.592, -15.799], [-9.391, 4.173, -15.801], [-10.536, 0.84, -15.766], [-3.427, 4.231, -15.747], [-2.113, 7.586, -15.771], [-3.973, 9.92, -15.036], [-0.681, 3.203, -15.013], [-10.927, 6.705, -14.938], [-9.686, 9.961, -14.889], [-5.057, 6.614, -14.811], [-6.365, 3.369, -14.765], [-5.838, 8.703, -14.475], [-7.19, 5.465, -14.424], [-2.44, 1.991, -14.446], [-12.524, 5.29, -14.451], [-11.414, 8.74, -14.101], [-8.196, 2.011, -14.013], [-7.909, 9.417, -13.672], [-10.555, 2.684, -13.66], [-9.403, 5.77, -13.638], [-3.052, 6.043, -13.596], [-4.613, 2.432, -13.608], [-3.649, 8.353, -13.529], [-5.158, 4.817, -13.368], [-11.521, 8.863, -11.642], [-7.754, 2.202, -11.545], [-2.025, 5.602, -11.438], [-11.415, 2.291, -11.473], [-7.704, 8.94, -11.395], [-3.916, 2.227, -11.369], [-9.591, 5.578, -11.335], [-3.812, 8.83, -11.263], [-5.706, 5.466, -11.184], [-1.91, 3.341, -10.764], [-11.574, 6.698, -10.71], [-11.459, 0.022, -10.711], [-9.673, 9.996, -10.66], [-7.663, 6.694, -10.633], [-5.761, 9.994, -10.619], [-9.558, 3.354, -10.545], [-5.851, 3.241, -10.495], [-3.838, 6.649, -10.387], [-1.911, 3.334, -8.346], [-11.557, 6.67, -8.316], [-11.511, 0.019, -8.315], [-9.646, 9.993, -8.286], [-7.674, 6.693, -8.263], [-5.755, 10.011, -8.255], [-9.597, 3.353, -8.207], [-5.809, 3.294, -8.17], [-3.84, 6.654, -8.093], [-1.899, 1.125, -7.494], [-11.552, 4.456, -7.488], [-9.63, 7.772, -7.489], [-1.898, 7.8, -7.457], [-9.614, 1.121, -7.457], [-3.838, 4.399, -7.459], [-5.787, 1.072, -7.452], [-5.773, 7.799, -7.439], [-7.693, 4.475, -7.439], [-7.693, 4.442, -5.104], [-9.616, 7.773, -5.104], [-9.616, 1.11, -5.104], [-3.846, 4.442, -5.104], [-5.77, 7.773, -5.104], [-5.77, 1.11, -5.104], [-11.539, 4.442, -5.104], [-1.923, 7.773, -5.104], [-1.923, 1.11, -5.104], [-5.77, 5.552, -4.318], [-7.693, 8.883, -4.318], [-7.693, 2.221, -4.318], [-1.923, 5.552, -4.318], [-3.846, 8.883, -4.318], [-3.846, 2.221, -4.318], [-9.616, 5.552, -4.318], [-11.539, 8.883, -4.318], [-11.539, 2.221, -4.318], [-5.77, 5.552, -1.963], [-7.693, 8.883, -1.963], [-7.693, 2.221, -1.963], [-1.923, 5.552, -1.963], [-3.846, 8.883, -1.963], [-3.846, 2.221, -1.963], [-9.616, 5.552, -1.963], [-11.539, 8.883, -1.963], [-11.539, 2.221, -1.963], [-3.846, 6.662, -1.178], [-5.77, 9.993, -1.178], [-5.77, 3.331, -1.178], [-11.539, 6.662, -1.178], [-1.923, 9.993, -1.178], [-1.923, 3.331, -1.178], [-7.693, 6.662, -1.178], [-9.616, 9.993, -1.178], [-9.616, 3.331, -1.178], [-3.846, 6.662, 1.178], [-5.77, 9.993, 1.178], [-5.77, 3.331, 1.178], [-11.539, 6.662, 1.178], [-1.923, 9.993, 1.178], [-1.923, 3.331, 1.178], [-7.693, 6.662, 1.178], [-9.616, 9.993, 1.178], [-9.616, 3.331, 1.178], [-1.923, 7.773, 1.963], [-1.923, 1.11, 1.963], [-3.846, 4.442, 1.963], [-9.616, 7.773, 1.963], [-9.616, 1.11, 1.963], [-11.539, 4.442, 1.963], [-5.77, 7.773, 1.963], [-5.77, 1.11, 1.963], [-7.693, 4.442, 1.963], [-1.923, 7.773, 4.318], [-1.923, 1.11, 4.318], [-3.846, 4.442, 4.318], [-9.616, 7.773, 4.318], [-9.616, 1.11, 4.318], [-11.539, 4.442, 4.318], [-5.77, 7.773, 4.318], [-5.77, 1.11, 4.318], [-7.693, 4.442, 4.318], [-11.539, 8.883, 5.104], [-11.539, 2.221, 5.104], [-1.923, 5.552, 5.104], [-7.693, 8.883, 5.104], [-7.693, 2.221, 5.104], [-9.616, 5.552, 5.104], [-3.846, 8.883, 5.104], [-3.846, 2.221, 5.104], [-5.77, 5.552, 5.104], [-9.622, 5.511, 7.438], [-11.552, 2.202, 7.448], [-1.94, 5.592, 7.446], [-11.518, 8.917, 7.451], [-3.88, 2.215, 7.45], [-7.698, 8.868, 7.455], [-3.867, 8.868, 7.484], [-5.759, 5.534, 7.492], [-7.679, 2.215, 7.505], [-1.947, 3.356, 8.12], [-11.517, 6.687, 8.148], [-7.716, 6.629, 8.2], [-1.933, 9.971, 8.242], [-9.643, 3.296, 8.265], [-5.796, 9.992, 8.254], [-9.584, 9.981, 8.309], [-3.854, 6.66, 8.344], [-5.759, 3.331, 8.345], [-1.963, 3.4, 10.426], [-11.498, 6.717, 10.464], [-7.755, 6.67, 10.544], [-1.933, 9.981, 10.599], [-9.662, 3.302, 10.636], [-3.906, 0.054, 10.627], [-9.548, 9.966, 10.7], [-5.727, 3.36, 10.754], [-3.923, 6.661, 10.765], [-1.926, 1.194, 11.21], [-11.606, 4.521, 11.236], [-5.894, 7.805, 11.383], [-1.866, 7.747, 11.363], [-7.749, 4.43, 11.366], [-9.607, 1.044, 11.396], [-9.613, 7.727, 11.493], [-3.761, 4.424, 11.592], [-5.768, 1.156, 11.632], [-3.025, 6.318, 13.044], [-8.689, 6.255, 13.121], [-12.313, 5.207, 13.384], [-2.023, 1.854, 13.439], [-12.598, 7.684, 13.584], [-6.643, 7.524, 13.623], [-2.679, 3.978, 13.612], [-3.746, 0.185, 13.767], [-7.912, 4.1, 13.669], [-9.391, 0.595, 13.675], [-5.87, 1.342, 14.13], [-9.054, 8.112, 14.244], [-4.624, 4.717, 14.332], [-10.1, 4.614, 14.362], [-3.268, 8.08, 14.471], [-11.477, 1.306, 14.475], [-10.939, 6.668, 14.734], [-12.11, 3.432, 14.848], [-1.853, 0.148, 15.008], [-7.613, 0.151, 14.916], [-5.033, 6.775, 14.978], [-6.278, 3.385, 14.953], [-3.575, 2.468, 15.749], [-9.179, 2.49, 15.788], [-2.247, 5.813, 15.796], [-7.834, 5.866, 15.817], [-12.433, 9.131, 15.828], [-6.803, 9.164, 15.886], [-3.744, 8.204, 16.68], [-9.533, 8.107, 16.502], [-5.024, 4.855, 16.636], [-0.514, 1.521, 16.649], [-10.739, 4.795, 16.55], [-6.336, 1.505, 16.604], [-5.606, 6.966, 17.146], [-11.383, 6.882, 17.014], [-6.885, 3.615, 17.112], [-2.429, 0.315, 17.151], [-1.129, 3.613, 17.064], [-8.164, 0.232, 17.093], [-7.74, 7.592, 17.915], [-1.912, 7.586, 17.896], [-8.979, 4.263, 17.885], [-4.53, 0.958, 17.931], [-3.217, 4.248, 17.893], [-10.249, 0.935, 17.901], [-3.801, 6.36, 18.388], [-9.601, 6.351, 18.344], [-5.112, 3.045, 18.396], [-2.533, 9.697, 18.391], [-10.87, 3.036, 18.371], [-8.308, 9.688, 18.391], [-12.403, 5.371, 19.213], [-6.654, 5.403, 19.247], [-2.167, 2.086, 19.268], [-11.123, 8.687, 19.193], [-7.917, 2.044, 19.239], [-5.38, 8.759, 19.266], [-2.433, 7.746, 20.083], [-8.184, 7.76, 20.11], [-3.707, 4.419, 20.093], [-10.778, 1.076, 20.078], [-9.464, 4.423, 20.076], [-4.99, 1.099, 20.144], [-4.344, 6.521, 20.566], [-10.04, 6.518, 20.554], [-5.591, 3.196, 20.59], [-3.054, 9.862, 20.585], [-11.339, 3.192, 20.576], [-8.759, 9.832, 20.597], [-6.409, 7.25, 21.397], [-12.152, 7.126, 21.334], [-7.69, 3.852, 21.358], [-3.199, 0.566, 21.459], [-1.884, 3.834, 21.415], [-8.97, 0.452, 21.306]]}}], "notes_on_the_results": {"notes": ["the chemical potentials given are in the middle of the range that the two crystals allow; the search could add or remove atoms at those, as if from a reservoir, and the interface energy includes what that gained; had the two crystals been their only source, with pure elements left over, the same cells would give about 1.6 J/m², or less if those elements reacted in turn"]}, "run_times": ["structure search with the learned potential PET-MAD, 3 runs (200 to 251 atoms): 977 to 1,416 s each on 16 vCPUs (AMD EPYC, Intel Xeon).", "r²SCAN relaxation in our DFT code, 3 runs (200 to 251 atoms): 145 to 323 s each on 16 vCPUs (AMD EPYC, Intel Xeon).", "r²SCAN single point in our DFT code (200 atoms): 1,441 s on 16 vCPUs (AMD EPYC).", "r²SCAN single point in our DFT code, 2 runs (209 to 251 atoms): 303 to 499 s each on 16 vCPUs (AMD EPYC, Intel Xeon)."]}